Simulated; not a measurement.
{"material": "Sn(100) on W₂B(101) (CuAl₂ structure)", "family": "metal films on borides", "design": {"metal": "Sn(100)", "substrate": "W2B(101)"}, "interface": "Sn(100) on W₂B(101) (CuAl₂ structure)", "metal_structure": "β-tin", "model": "A clean film on a clean face, at 0 K. It is strained to a common cell with at least six of its atoms to a layer, and never to a smaller one or a multiple of that, even where the two lattices match, so it usually meets the face at many different sites. The work of adhesion is the work to part them, or twice the metal's surface energy if that is less. The contact angle follows from it by the Young–Dupré equation.", "method": "r²SCAN+rVV10 with PAW at 450 eV, in the DFT code. The learned potential PET-MAD searched for the face's reconstruction and the film's placing, and DFT relaxed the lowest that it found, with the ceramic's lower half held and the film's outer layers rigid. There is no dipole correction. Each material's crystal and surface energy, and an insulator's band edges, were calculated once beforehand, and aren't among this design's timed runs.", "check_against_measurements": {"summary": "The work of adhesion was compared with published wetting, mostly read at second hand (Samsonov 1973, Passerone 2006 and 2007, and others). Nearly all is of liquid drops, whose works were divided by 0.78, the median ratio of the liquids' measured tensions to the calculated surface energies. On 18 pairs, changes were 1.21 J/m² off, against 1.36 for predicting none. All 18 were calculated to wet fully, though 13 were measured at over 90°, perhaps on oxidised faces. Each value is then twice the metal's surface energy, whatever the substrate. With one disputed pair, Cu on TiB₂, the method is no better than predicting no change. The height is unchecked. Those pairs are all on TiB₂, ZrB₂ and HfB₂, so the other borides are unchecked, as are films of Sb, Bi and compounds.", "properties": {"work of adhesion": {"bar": "missed, with an error in a change of 1.21 J/m² where at most 0.45 was allowed, and 55% of signs right where 80% were needed", "least_change_taken_as_resolved": "1.3 J/m²"}}}, "known_limit": "The work to part is the strained film's, while the metal's surface energy is the unstrained one. The contact angle, the cap on the work of adhesion and any interface energy therefore mix the two, and may be biased where the strain changes the film's area by over 5%, as it does in this cell. The size of that bias wasn't calculated.", "caution": "Some of these results are doubtful; see the notes after them.", "work_of_adhesion_J_per_m2": 1.19, "work_to_part_J_per_m2": 2.91, "work_to_part_before_sides_relax_J_per_m2": 3.51, "work_to_part_by_PET_MAD_J_per_m2": 2.32, "given_back_as_sides_relax_J_per_m2": {"film": 0.37, "ceramic": 0.23}, "contact_angle_degrees": 0, "metal_surface_energy_J_per_m2": 0.59, "ceramic_surface_energy_mean_of_both_faces_J_per_m2": 3.9, "first_layer_above_highest_ceramic_atom_angstrom": 1.92, "first_layer_to_nearest_ceramic_atom": {"Sn–W": {"least_angstrom": 2.77, "mean_angstrom": 2.83, "film_atoms": 12, "film_atoms_near_the_least": 12, "near_means_within_angstrom": 0.35}, "Sn–B": {"least_angstrom": 2.46, "mean_angstrom": 2.98, "film_atoms": 12, "film_atoms_near_the_least": 6, "near_means_within_angstrom": 0.35}}, "in_the_top_angstrom_of_a_cell_of_the_bare_face": "2 W and 1 B", "area_angstrom2": 121.6, "film_principal_strains": [0.0622, 0.0311], "angle_as_laid_between_film_shortest_in_plane_bond_and_face_shortest_repeat_degrees": 13.6, "k_mesh": [3, 2, 1], "crystals": ["W₂B is indexed in I4/mcm, with a = 5.551 Å, c = 4.748 Å, as DFT relaxed it. It started from the Crystallography Open Database's entry 1511333, which PET-MAD relaxed first."], "structure_relaxed_by_PET_MAD": {"cell_angstrom": [[2.13, 8.839, 0.0], [-13.762, 0.0, 0.0], [0.0, 0.0, 30.927]], "elements": ["W", "W", "W", "W", "W", "W", "B", "B", "B", "B", "B", "B", "W", "W", "W", "W", "W", "W", "W", "W", "W", "W", "W", "W", "B", "B", "B", "B", "B", "B", "W", "W", "W", "W", "W", "W", "W", "W", "W", "W", "W", "W", "B", "B", "B", "B", "B", "B", "W", "W", "W", "W", "W", "W", "W", "W", "W", "W", "W", "W", "B", "B", "B", "B", "B", "B", "W", "W", "W", "W", "W", "W", "W", "W", "W", "W", "W", "W", "B", "B", "B", "B", "B", "B", "W", "W", "W", "W", "W", "W", "W", "W", "W", "W", "W", "W", "B", "B", "B", "B", "B", "B", "W", "W", "W", "W", "W", "W", "Sn", "Sn", "Sn", "Sn", "Sn", "Sn", "Sn", "Sn", "Sn", "Sn", "Sn", "Sn", "Sn", "Sn", "Sn", "Sn", "Sn", "Sn", "Sn", "Sn", "Sn", "Sn", "Sn", "Sn", "Sn", "Sn", "Sn", "Sn", "Sn", "Sn", "Sn", "Sn", "Sn", "Sn", "Sn", "Sn", "Sn", "Sn", "Sn", "Sn", "Sn", "Sn", "Sn", "Sn", "Sn", "Sn", "Sn", "Sn"], "positions_angstrom": [[-6.668, 3.834, 5.5], [-7.896, 8.253, 5.5], [-2.08, 3.834, 5.5], [-3.309, 8.253, 5.5], [-11.255, 3.834, 5.5], [1.278, 8.253, 5.5], [-8.884, 3.282, 5.567], [-10.113, 7.701, 5.567], [-4.297, 3.282, 5.567], [-5.526, 7.701, 5.567], [0.29, 3.282, 5.567], [-0.939, 7.701, 5.567], [-7.805, 1.168, 5.92], [-9.034, 5.588, 5.92], [-3.218, 1.168, 5.92], [-4.447, 5.588, 5.92], [-12.392, 1.168, 5.92], [0.141, 5.588, 5.92], [-5.499, 1.873, 7.037], [-6.728, 6.293, 7.037], [-0.912, 1.873, 7.037], [-2.14, 6.293, 7.037], [-10.086, 1.873, 7.037], [-11.315, 6.293, 7.037], [-10.139, 4.243, 7.468], [-11.368, 8.662, 7.468], [-5.552, 4.243, 7.468], [-6.781, 8.662, 7.468], [-0.965, 4.243, 7.468], [-2.193, 8.662, 7.468], [-7.834, 3.646, 7.722], [-9.063, 8.066, 7.722], [-3.247, 3.646, 7.722], [-4.476, 8.066, 7.722], [-12.421, 3.646, 7.722], [0.112, 8.066, 7.722], [-7.821, 1.282, 8.917], [-9.05, 5.702, 8.917], [-3.234, 1.282, 8.917], [-4.463, 5.702, 8.917], [-12.408, 1.282, 8.917], [0.125, 5.702, 8.917], [-5.53, 0.716, 9.205], [-6.758, 5.136, 9.205], [-0.942, 0.716, 9.205], [-2.171, 5.136, 9.205], [-10.117, 0.716, 9.205], [-11.346, 5.136, 9.205], [-5.606, 3.076, 9.494], [-6.834, 7.495, 9.494], [-1.018, 3.076, 9.494], [-2.247, 7.495, 9.494], [-10.193, 3.076, 9.494], [-11.422, 7.495, 9.494], [-7.909, 3.679, 10.75], [-9.136, 8.099, 10.75], [-3.318, 3.68, 10.747], [-4.549, 8.101, 10.746], [-12.495, 3.681, 10.75], [0.039, 8.099, 10.752], [-6.707, 1.592, 10.964], [-7.937, 6.015, 10.974], [-2.12, 1.596, 10.975], [-3.349, 6.021, 10.971], [-11.293, 1.599, 10.969], [1.238, 6.014, 10.97], [-9.016, 1.072, 11.329], [-10.243, 5.493, 11.334], [-4.426, 1.07, 11.333], [-5.659, 5.496, 11.323], [0.156, 1.078, 11.326], [-1.069, 5.491, 11.329], [-5.707, 3.118, 12.479], [-6.964, 7.542, 12.518], [-1.147, 3.121, 12.52], [-2.35, 7.539, 12.515], [-10.303, 3.12, 12.513], [-11.526, 7.54, 12.489], [-8.05, 2.611, 12.914], [-9.289, 7.029, 12.944], [-3.472, 2.603, 12.941], [-4.706, 7.026, 12.895], [-12.658, 2.608, 12.914], [-0.102, 7.028, 12.919], [-6.791, 0.542, 13.14], [-8.034, 4.962, 13.15], [-2.214, 0.542, 13.149], [-3.428, 4.969, 13.127], [-11.388, 0.554, 13.134], [1.157, 4.963, 13.146], [-9.095, 1.117, 14.41], [-10.335, 5.518, 14.431], [-4.52, 1.095, 14.441], [-5.744, 5.51, 14.36], [0.061, 1.09, 14.386], [-1.138, 5.537, 14.434], [-9.099, 3.402, 14.456], [-10.325, 7.851, 14.368], [-4.501, 3.43, 14.35], [-5.748, 7.856, 14.393], [0.068, 3.436, 14.394], [-1.158, 7.824, 14.468], [-6.803, 2.887, 14.868], [-8.086, 7.401, 14.916], [-2.279, 2.978, 14.917], [-3.523, 7.311, 14.863], [-11.462, 2.911, 14.875], [1.128, 7.312, 14.884], [-7.93, 4.972, 16.334], [-8.691, 9.671, 16.693], [-13.683, 6.12, 17.211], [-11.621, 11.694, 16.802], [-16.9, 8.83, 17.171], [-2.583, 11.853, 16.777], [-5.802, 7.215, 16.815], [-5.832, 10.555, 17.128], [-10.548, 7.416, 16.811], [-8.702, 13.191, 17.193], [-13.802, 9.392, 16.342], [-14.467, 14.109, 16.7], [-3.046, 6.104, 19.601], [-4.745, 9.458, 19.834], [-10.09, 6.51, 19.78], [-6.383, 12.322, 19.549], [-11.671, 9.262, 19.727], [-13.143, 12.189, 19.77], [-3.799, 14.041, 19.58], [-7.405, 7.929, 19.73], [-10.479, 13.629, 19.748], [-9.024, 10.72, 19.653], [-14.576, 8.252, 19.308], [-2.168, 11.067, 19.668], [-6.365, 5.953, 22.493], [-7.949, 8.899, 22.493], [-13.246, 5.953, 22.493], [-9.532, 11.846, 22.493], [-14.829, 8.899, 22.493], [-2.652, 11.846, 22.493], [-4.112, 8.163, 22.493], [-5.696, 11.109, 22.493], [-10.993, 8.163, 22.493], [-7.28, 14.055, 22.493], [-12.577, 11.109, 22.493], [-14.161, 14.055, 22.493], [-2.924, 5.953, 25.427], [-4.508, 8.899, 25.427], [-9.805, 5.953, 25.427], [-6.092, 11.846, 25.427], [-11.389, 8.899, 25.427], [-12.973, 11.846, 25.427], [-3.839, 14.055, 25.427], [-7.553, 8.163, 25.427], [-10.72, 14.055, 25.427], [-9.136, 11.109, 25.427], [-14.434, 8.163, 25.427], [-2.256, 11.109, 25.427]]}, "structure_relaxed_by_DFT": {"cell_angstrom": [[2.13, 8.839, 0.0], [-13.762, 0.0, 0.0], [0.0, 0.0, 30.927]], "elements": ["W", "W", "W", "W", "W", "W", "B", "B", "B", "B", "B", "B", "W", "W", "W", "W", "W", "W", "W", "W", "W", "W", "W", "W", "B", "B", "B", "B", "B", "B", "W", "W", "W", "W", "W", "W", "W", "W", "W", "W", "W", "W", "B", "B", "B", "B", "B", "B", "W", "W", "W", "W", "W", "W", "W", "W", "W", "W", "W", "W", "B", "B", "B", "B", "B", "B", "W", "W", "W", "W", "W", "W", "W", "W", "W", "W", "W", "W", "B", "B", "B", "B", "B", "B", "W", "W", "W", "W", "W", "W", "W", "W", "W", "W", "W", "W", "B", "B", "B", "B", "B", "B", "W", "W", "W", "W", "W", "W", "Sn", "Sn", "Sn", "Sn", "Sn", "Sn", "Sn", "Sn", "Sn", "Sn", "Sn", "Sn", "Sn", "Sn", "Sn", "Sn", "Sn", "Sn", "Sn", "Sn", "Sn", "Sn", "Sn", "Sn", "Sn", "Sn", "Sn", "Sn", "Sn", "Sn", "Sn", "Sn", "Sn", "Sn", "Sn", "Sn", "Sn", "Sn", "Sn", "Sn", "Sn", "Sn", "Sn", "Sn", "Sn", "Sn", "Sn", "Sn"], "positions_angstrom": [[-6.668, 3.834, 5.5], [-7.896, 8.253, 5.5], [-2.08, 3.834, 5.5], [-3.309, 8.253, 5.5], [-11.255, 3.834, 5.5], [1.278, 8.253, 5.5], [-8.884, 3.282, 5.567], [-10.113, 7.701, 5.567], [-4.297, 3.282, 5.567], [-5.526, 7.701, 5.567], [0.29, 3.282, 5.567], [-0.939, 7.701, 5.567], [-7.805, 1.168, 5.92], [-9.034, 5.588, 5.92], [-3.218, 1.168, 5.92], [-4.447, 5.588, 5.92], [-12.392, 1.168, 5.92], [0.141, 5.588, 5.92], [-5.499, 1.873, 7.037], [-6.728, 6.293, 7.037], [-0.912, 1.873, 7.037], [-2.14, 6.293, 7.037], [-10.086, 1.873, 7.037], [-11.315, 6.293, 7.037], [-10.139, 4.243, 7.468], [-11.368, 8.662, 7.468], [-5.552, 4.243, 7.468], [-6.781, 8.662, 7.468], [-0.965, 4.243, 7.468], [-2.193, 8.662, 7.468], [-7.834, 3.646, 7.722], [-9.063, 8.066, 7.722], [-3.247, 3.646, 7.722], [-4.476, 8.066, 7.722], [-12.421, 3.646, 7.722], [0.112, 8.066, 7.722], [-7.821, 1.282, 8.917], [-9.05, 5.702, 8.917], [-3.234, 1.282, 8.917], [-4.463, 5.702, 8.917], [-12.408, 1.282, 8.917], [0.125, 5.702, 8.917], [-5.53, 0.716, 9.205], [-6.758, 5.136, 9.205], [-0.942, 0.716, 9.205], [-2.171, 5.136, 9.205], [-10.117, 0.716, 9.205], [-11.346, 5.136, 9.205], [-5.606, 3.076, 9.494], [-6.834, 7.495, 9.494], [-1.018, 3.076, 9.494], [-2.247, 7.495, 9.494], [-10.193, 3.076, 9.494], [-11.422, 7.495, 9.494], [-7.908, 3.684, 10.752], [-9.138, 8.11, 10.75], [-3.32, 3.69, 10.748], [-4.551, 8.11, 10.744], [-12.496, 3.689, 10.752], [0.039, 8.106, 10.75], [-6.713, 1.595, 10.958], [-7.942, 6.018, 10.962], [-2.125, 1.6, 10.963], [-3.354, 6.024, 10.962], [-11.298, 1.602, 10.96], [1.234, 6.016, 10.96], [-9.026, 1.093, 11.321], [-10.251, 5.508, 11.324], [-4.436, 1.088, 11.322], [-5.666, 5.513, 11.323], [0.152, 1.096, 11.327], [-1.077, 5.51, 11.323], [-5.712, 3.118, 12.466], [-6.97, 7.55, 12.499], [-1.149, 3.13, 12.508], [-2.355, 7.543, 12.494], [-10.313, 3.124, 12.499], [-11.531, 7.542, 12.473], [-8.056, 2.623, 12.915], [-9.292, 7.039, 12.932], [-3.472, 2.612, 12.931], [-4.704, 7.044, 12.89], [-12.655, 2.627, 12.924], [-0.108, 7.039, 12.919], [-6.797, 0.559, 13.126], [-8.041, 4.975, 13.125], [-2.217, 0.556, 13.122], [-3.431, 4.983, 13.113], [-11.391, 0.571, 13.121], [1.154, 4.983, 13.132], [-9.102, 1.126, 14.407], [-10.341, 5.504, 14.422], [-4.523, 1.075, 14.43], [-5.75, 5.501, 14.333], [0.053, 1.075, 14.368], [-1.143, 5.541, 14.428], [-9.1, 3.406, 14.435], [-10.32, 7.847, 14.365], [-4.498, 3.425, 14.35], [-5.754, 7.857, 14.387], [0.07, 3.436, 14.395], [-1.163, 7.828, 14.45], [-6.802, 2.917, 14.856], [-8.072, 7.422, 14.887], [-2.266, 3.0, 14.895], [-3.519, 7.341, 14.847], [-11.449, 2.943, 14.88], [1.123, 7.352, 14.865], [-7.927, 5.002, 16.298], [-8.671, 9.684, 16.702], [-13.695, 6.14, 17.167], [-11.617, 11.692, 16.784], [-16.933, 8.847, 17.149], [-2.591, 11.862, 16.768], [-5.818, 7.216, 16.789], [-5.834, 10.598, 17.104], [-10.567, 7.418, 16.79], [-8.654, 13.179, 17.209], [-13.811, 9.416, 16.303], [-14.477, 14.149, 16.679], [-3.065, 6.141, 19.554], [-4.76, 9.508, 19.814], [-10.1, 6.559, 19.732], [-6.369, 12.327, 19.527], [-11.682, 9.311, 19.668], [-13.144, 12.266, 19.723], [-3.833, 14.112, 19.452], [-7.396, 7.961, 19.644], [-10.476, 13.676, 19.668], [-9.059, 10.794, 19.631], [-14.568, 8.289, 19.243], [-2.141, 11.03, 19.6], [-6.358, 5.944, 22.43], [-7.942, 8.89, 22.43], [-13.239, 5.944, 22.43], [-9.526, 11.836, 22.43], [-14.823, 8.89, 22.43], [-2.645, 11.836, 22.43], [-4.106, 8.153, 22.43], [-5.69, 11.1, 22.43], [-10.987, 8.153, 22.43], [-7.273, 14.046, 22.43], [-12.57, 11.1, 22.43], [-14.154, 14.046, 22.43], [-2.918, 5.944, 25.364], [-4.502, 8.89, 25.364], [-9.799, 5.944, 25.364], [-6.086, 11.836, 25.364], [-11.383, 8.89, 25.364], [-12.966, 11.836, 25.364], [-3.833, 14.046, 25.364], [-7.546, 8.153, 25.364], [-10.714, 14.046, 25.364], [-9.13, 11.1, 25.364], [-14.427, 8.153, 25.364], [-2.249, 11.1, 25.364]]}, "work_of_adhesion_is_capped": "The calculated work to part is larger than the metal's own work of cohesion, so the work of adhesion is the latter. The work to part is the interface's, and a margin of under about 0.1 J/m² doesn't settle which would break first.", "notes_on_the_results": {"warnings": ["The first layer's atoms have moved sideways against one another by 1.0 Å in rms, so that layer has turned or rearranged under the rest of the film, and the results are for that structure. In PET-MAD this placing takes 2.32 J/m² to part, against a median of 2.32 for all 16."]}, "run_times": ["search of a film's placings with PET-MAD (156 atoms): 212 s on 16 vCPUs (AMD EPYC).", "r²SCAN+rVV10 relaxation of a slab, 6 runs (48 to 156 atoms): 63 to 695 s each on 16 vCPUs (AMD EPYC, Intel Xeon)."]}